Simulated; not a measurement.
{"formula": "BaZnBiF", "space_group": "P4/nmm", "property": "band gap", "method": {"name": "HSE06, without phonons or spin–orbit coupling, but for the values that name the coupling", "program": "dft", "known_error": "In our tests HSE06 closed several narrow gaps, of up to 0.3 eV, and an optical one of 0.75 eV. A zero can also be false where the real crystal has a lower symmetry."}, "notes": ["The calculation keeps the crystal's symmetry, so it could miss a gap that needs orbitals or charges to order, or atoms to pair."], "caution": "The crystal's structure or ground state is in some doubt; see the notes after the results.", "values": {"band_gap_eV": 0.0, "band_gap_with_spin_orbit_eV": 0.0}, "structure": {"origin_choice": 2, "cell": {"a": 4.509, "c": 9.664}, "sites": [["Ba", "2c", 0.25, 0.25, 0.3545], ["Zn", "2a", 0.75, 0.25, 0], ["Bi", "2c", 0.25, 0.25, 0.8257], ["F", "2b", 0.75, 0.25, 0.5]], "relaxed_in": "r²SCAN+rVV10", "starting_structure": "a calculated one, made by putting other elements into a structure from the Materials Project or the Crystallography Open Database and relaxing it with the learned potential PET-OMat"}, "ground_state": {"method": "r²SCAN+rVV10", "program": "dft", "energy_above_hull_meV_per_atom": 0, "band_gap_eV": 0.0, "band_gap_with_spin_orbit_eV": 0.0, "magnetic_order": "none"}, "notes_on_the_results": {"notes": ["The bands touch, cross or nearly do, so any gap is under 0.05 eV.", "The band edges aren't followed once the gap has closed, so how far the bands overlap or have crossed is unknown.", "When HSE06 is made self-consistent with spin–orbit coupling, any gap is still under 0.05 eV.", "The remaining notes are on the crystal's structure and ground state.", "The ground state's bands, in r²SCAN+rVV10, touch or overlap only slightly, and that functional can close a real gap.", "Spin–orbit coupling takes the ground state's density of states at the Fermi level from 0.07 to 0.05 per eV per atom."]}, "run_times": {"this_property": ["HSE06 single point with band energies (8 atoms, 72 k-points, bands at 4 k-points): 76 s on 16 vCPUs (AMD EPYC).", "HSE06+SOC single point with band energies, 4 runs (8 atoms, 72 k-points): from 2.7 min (bands at 6 k-points) to 3.5 min (bands at 10 k-points) on 16 vCPUs (AMD EPYC), summing to 13 min.", "Together these used 3.7 vCPU-hours."]}}